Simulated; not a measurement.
{"formula": "AgScHfS4", "space_group": "Imma", "property": "relaxed structure and formation energy", "method": {"name": "r²SCAN", "program": "dft", "known_error": "On compounds other than oxides and halides in our tests, it missed measured formation enthalpies by 0.06 eV per atom and volumes by 1.6% on average. Its competing phases and elements may have used any of our builds. Put on one zero, their energies agreed within 0.13 meV per atom in nine of ten, but about one magnetic run in fifty ended in another state."}, "notes": ["A learned potential took the relaxation's first steps, and DFT finished it. No distortion of lower symmetry was looked for, except any that an order of spins or orbitals brings, so the crystal may be unstable against one.", "The values with spin–orbit coupling rest on a further run, with no atom moved. All the others leave it out.", "The hull is built from a list of measured and predicted phases of these elements, in the same method. Most of those were relaxed by a learned potential and then loosely by DFT, which in a few left the potential's cell as it was.", "In our tests the cohesive energies of 22 transition metals missed by 0.4 eV per atom on average, and a compound carries its elements' errors in proportion.", "A label such as S1 counts that element's sites, in the structure's order.", "Our list of phases has no other structure of this formula, so none was compared.", "r²SCAN puts Cu's and Ag's filled d levels too high, so such a compound's gap is typically 0.6 to 1.1 eV too narrow, and can close."], "structure": {"cell": {"a": 7.532, "b": 7.59, "c": 10.718}, "sites": [["Ag", "4e", 0, 0.25, 0.6216], ["Sc", "4a", 0, 0, 0], ["Hf", "4c", 0.25, 0.25, 0.25], ["S", "8h", 0, 0.021, 0.2432], ["S", "8i", 0.2313, 0.25, 0.0139]], "relaxed_in": "r²SCAN", "before_relaxation": {"source": "a calculated one from the Alexandria database", "space_group": "Imma", "cell": {"a": 7.551, "b": 7.629, "c": 10.76}, "sites": [["Ag", "4e", 0, 0.25, 0.6219], ["Sc", "4a", 0, 0, 0], ["Hf", "4c", 0.25, 0.25, 0.25], ["S", "8h", 0, 0.0218, 0.2431], ["S", "8i", 0.2308, 0.25, 0.0142]]}}, "values": {"formation_energy_eV_per_atom": -1.622, "energy_above_hull_meV_per_atom": 0, "cohesive_energy_eV_per_atom": 5.2, "band_gap_eV": 0.97, "gap_is_direct": true, "least_direct_gap_eV": 0.97, "density_g_per_cm3": 4.98, "volume_Å3_per_atom": 21.88, "magnetic_order": "none", "formation_energy_with_spin_orbit_eV_per_atom": -1.62, "band_gap_with_spin_orbit_eV": 0.97, "least_direct_gap_with_spin_orbit_eV": 0.97, "dimensions_of_bonding": 3, "is_polar": false, "nearest_neighbours_Å": {"Ag–S": 2.49, "Hf–S": 2.53, "Sc–S": 2.58}, "neighbours": {"Ag": "4 S (2 at 2.49 and 2 at 2.52 Å) [AgS₄ tetrahedron]", "Sc": "6 S (4 at 2.58 and 2 at 2.61 Å) [ScS₆ octahedron, angles 84 to 96°]", "Hf": "6 S (2 at 2.53 and 4 at 2.56 Å) [HfS₆ octahedron, angles 85 to 95°]", "S1": "1 Ag at 2.52 Å, 2 Hf at 2.56 Å and 1 Sc at 2.61 Å", "S2": "1 Ag at 2.49 Å, 1 Hf at 2.53 Å and 2 Sc at 2.58 Å"}, "shortest_distances_of_other_pairs_Å": {"Hf–Hf": 3.77, "Sc–Hf": 3.78, "Sc–Sc": 3.79}, "lowest_mixture_of_other_formulas": [{"formula": "AgScS2", "space_group": "R3m", "share_of_atoms": 0.571, "formation_energy_eV_per_atom": -1.428, "structure_is_from": "the Materials Project"}, {"formula": "HfS2", "space_group": "P-3m1", "share_of_atoms": 0.429, "formation_energy_eV_per_atom": -1.804, "structure_is_from": "the Materials Project"}], "energy_above_that_mixture_meV_per_atom": -33}, "notes_on_the_results": {"notes": ["Through its 4 S, Ag shares corners with 6 Sc and 6 Hf. Through its 6 S, Sc shares edges with 2 Sc and 4 Hf, and corners with 6 Ag. Through its 6 S, Hf shares edges with 4 Sc and 2 Hf, and corners with 6 Ag.", "The formation energy is relative to fcc Ag, hcp Sc (ferromagnetic in r²SCAN, unlike the real metal; the moments lower that metal by about 40 meV per Sc atom), hcp Hf and orthorhombic S₈.", "The relaxed crystal is itself among the listed phases, one from Alexandria.", "No moments survive from a start with parallel spins.", "The band gap is direct, at Γ."]}, "run_times": {"relaxation_and_ground_state": ["The learned potential PET-MAD, first guess at the structure, which DFT may not use (14 atoms): 13 s on 4 vCPUs (AMD EPYC).", "r²SCAN single point, 4 runs (14 atoms): from 11 s (5×5×5 k-mesh) to 16 s (128 k-points) on 4 vCPUs (AMD EPYC), summing to 54 s.", "r²SCAN relaxation (14 atoms, 72 k-points, 4 steps): 8 s on 16 vCPUs (AMD EPYC).", "r²SCAN single point with band energies (14 atoms, 72 k-points, bands at 92 k-points): 11 s on 16 vCPUs (AMD EPYC).", "r²SCAN single point with band energies (14 atoms, 72 k-points, bands at 4 k-points): 8 s on 4 vCPUs (AMD EPYC).", "r²SCAN+SOC single point with band energies (14 atoms, 48 k-points, bands at 9 k-points): 17 s on 16 vCPUs (AMD EPYC).", "Together these used 15 vCPU-minutes."]}}